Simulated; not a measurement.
{"formula": "Cs2Sr(N3)4", "space_group": "Cmcm", "property": "Bader charges", "method": {"name": "r²SCAN, with Bader's analysis of the density", "program": "our DFT code", "known_error": "In our tests on over 100 crystals, our DFT code's and VASP's mean charges of an element differed by 0.01 e in the median, and by about 0.3 e at most, in perchlorates, where our DFT code's match a calculation with all the electrons."}, "notes": ["Sites are numbered by element in the order of the structure's list, and are given only where an element's atoms differ by 0.05 e or more.", "A Bader charge is not an oxidation state: in a salt it's usually smaller, and in an alloy it also counts how the atoms share the space.", "Our own script averages the atoms' charges, and gives any maximum of the density on a bond between two like atoms of a non-metal or metalloid to those atoms.", "The remaining notes are on the crystal's structure and ground state.", "r²SCAN makes azides too stable beside N₂. So an azide can seem stable though the real one would release energy by giving off N₂.", "The gap in r²SCAN is typically 20 to 30% too narrow, by our tests."], "structure": {"cell": {"a": 12.711, "b": 14.549, "c": 11.787}, "sites": [["Cs", "8f", 0, 0.1183, 0.0823], ["Cs", "8g", 0.2446, 0.3802, 0.25], ["Sr", "8f", 0, 0.3654, 0.5788], ["N", "4c", 0, 0.3344, 0.25], ["N", "4c", 0, 0.7697, 0.25], ["N", "4c", 0, 0.8506, 0.25], ["N", "4c", 0, 0.9315, 0.25], ["N", "8d", 0.25, 0.25, 0], ["N", "8e", 0.194, 0, 0], ["N", "8e", 0.2858, 0, 0], ["N", "8e", 0.3787, 0, 0], ["N", "8f", 0, 0.3345, 0.1503], ["N", "8g", 0.1344, 0.591, 0.25], ["N", "8g", 0.1956, 0.1547, 0.25], ["N", "8g", 0.22, 0.6233, 0.25], ["N", "16h", 0.1649, 0.2583, 0.5372]], "relaxed_in": "r²SCAN", "starting_structure": "a calculated one from the Materials Project"}, "values": {"mean_charges_e": {"Cs": 0.9, "Sr": 1.68, "N": -0.29}, "charges_of_unlike_sites_e": {"N1": -0.27, "N2": -0.32, "N3": -0.28, "N4": -0.29, "N5": -0.24, "N6": -0.25, "N7": -0.25, "N8": -0.36, "N9": -0.31, "N10": -0.39, "N11": -0.24, "N12": -0.24, "N13": -0.31}, "mean_basin_volumes_Å3": {"Cs": 35.6, "Sr": 17.4, "N": 15.3}}, "ground_state": {"method": "r²SCAN", "program": "our DFT code", "energy_above_hull_meV_per_atom": 30, "magnetic_order": "none"}, "run_times": {"this_property": ["Our DFT code, r²SCAN single point with Bader charges (60 atoms, 36 k-points): 32 s on 16 vCPUs (AMD EPYC)."]}}